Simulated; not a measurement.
{"formula": "Zr6MnSb2", "space_group": "P-62m", "property": "magnetic moments under pressure", "method": {"name": "r²SCAN, from cells of slightly less and more volume with the shape and atoms relaxed, at 0 K", "program": "dft", "known_error": "In our tests of r²SCAN on three strongly magnetic metals, the net moment's fall with pressure was within 12% of the measured one in two of them, but three times too small in YFe₂, and in 29 crystals whose d ln m/d ln V was 1 or more, another meta-GGA found no magnetic order in half, and typically differed by a factor of two in the rest."}, "notes": ["The values leave out spin–orbit coupling.", "The remaining notes are on the crystal's structure and ground state.", "r²SCAN can give a metal moments that are too large, or that the real one lacks, and can choose the wrong order."], "values": {"log_moment_slope_with_log_volume": 1.6, "hydrostatic_bulk_modulus_GPa": 104}, "structure": {"cell": {"a": 7.754, "c": 3.773}, "sites": [["Zr", "3f", 0.4022, 0, 0], ["Zr", "3g", 0.7575, 0, 0.5], ["Mn", "1a", 0, 0, 0], ["Sb", "2d", "1/3", "2/3", 0.5]], "relaxed_in": "r²SCAN", "starting_structure": "a calculated one from the Open Quantum Materials Database"}, "ground_state": {"method": "r²SCAN", "program": "dft", "energy_above_hull_meV_per_atom": 0, "magnetic_order": "antiferromagnetic"}, "notes_on_the_results": {"notes": ["With 2% less and more volume (steps of 0.02 in ln V), and the shape and atoms relaxed, in the same magnetic order, the pressure changes by +2.16 and −1.99 GPa, which is a bulk modulus of 104 GPa. Each 1% of volume changes a by 0.22% and c by 0.57%.", "The integral of the spin density's size, which is 0.49 μB per atom, changes by −3.34% when squeezed and by +3.07% when stretched, so d ln m/d ln V is 1.60."]}, "run_times": {"this_property": ["r²SCAN relaxation in a fixed cell, 8 runs (18 atoms, 240 k-points, spin-polarised): from 63 s (3 steps) to 99 s (4 steps) on 16 vCPUs (AMD EPYC), summing to 10 min."]}}